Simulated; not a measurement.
{"formula": "FeRu3Al4", "space_group": "I4/mmm", "property": "electric field gradients and quadrupole couplings", "method": {"name": "r²SCAN", "program": "dft", "known_error": "In our tests on 74 crystals, none a known magnet or with a U, 83 quadrupole couplings lay typically 10% from the measured ones, but small ones can be far off, and in four salts with nearly degenerate d orbitals Fe's Mössbauer splittings were mostly 1.6 to 3 times too large."}, "notes": ["The gradients are for atoms at rest. Vzz is the tensor's principal value of largest size. A coupling is the size of eQVzz/h, for the isotope's tabulated quadrupole moment Q (Stone, IAEA, INDC(NDS)-0833, 2021). A site's number counts its element's sites in the structure's order.", "The remaining notes are on the crystal's structure and ground state.", "r²SCAN puts the magnetic metals Cr, Fe and Co too low in energy beside many of their compounds, so one that has been made can seem unstable, most of all where that element is among its competing phases.", "r²SCAN can give a metal moments that are too large, or that the real one lacks, and can choose the wrong order."], "caution": "Some of these results are doubtful; see the notes after them.", "structure": {"cell": {"a": 4.266, "c": 11.595}, "sites": [["Fe", "2a", 0, 0, 0], ["Ru", "2b", 0, 0, 0.5], ["Ru", "4e", 0, 0, 0.2436], ["Al", "8g", 0, 0.5, 0.1274]], "relaxed_in": "r²SCAN", "starting_structure": "a calculated one from the Alexandria database"}, "values": {"sites": {"Fe": {"Vzz_1e21_V_per_m2": 5.0, "asymmetry": 0.11}, "Ru1": {"Vzz_1e21_V_per_m2": -5.71, "asymmetry": 0.13, "isotope": "101Ru", "quadrupole_coupling_size_MHz": 63.5, "highest_NQR_line_MHz": 19.0}, "Ru2": {"Vzz_1e21_V_per_m2": 0.46, "asymmetry": 0.02, "isotope": "101Ru", "quadrupole_coupling_size_MHz": 5.14, "highest_NQR_line_MHz": 1.54}, "Al": {"Vzz_1e21_V_per_m2": 0.25, "asymmetry": 0.65, "Vzz_axis": "along c", "isotope": "27Al", "quadrupole_coupling_size_MHz": 0.893, "highest_NQR_line_MHz": 0.25}}}, "ground_state": {"method": "r²SCAN", "program": "dft", "energy_above_hull_meV_per_atom": 35, "magnetic_order": "antiferromagnetic"}, "notes_on_the_results": {"notes": ["By Löwdin's projections, Al's p orbital along the axis of Vzz holds 0.73 electrons, and the two across it 0.74 each on average. These counts move charge from anions to cations, so they compare only between sites with like neighbours, and to about 0.03 electron. In our tests an imbalance of under 0.2 electron followed the gradient poorly.", "At Fe, Ru1 and Ru2, a coarser mesh of k-points may change the gradient by up to a quarter, or by 0.04 × 10²¹ V/m² where it is small.", "The gradients are those of the magnetic state, whose order, uneven filling of the orbitals or slight distortion can give a site a gradient or an asymmetry that the structure's symmetry forbids. Where it makes a site's atoms differ, the largest is given. Vzz runs from +0.22 to +0.25 at Al. An NQR line leaves out the hyperfine field of that order, which would split it."]}, "run_times": {"this_property": ["r²SCAN single point with electric field gradients, 2 runs (16 atoms, spin-polarised): 28 s (480 k-points) and 50 s (972 k-points) on 16 vCPUs (AMD EPYC).", "r²SCAN single point (16 atoms, 480 k-points, spin-polarised): 37 s on 16 vCPUs (AMD EPYC).", "Together these used 31 vCPU-minutes."]}}